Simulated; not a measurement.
{"formula": "Ta9VO25", "space_group": "I-4", "property": "point defect", "of": {"defect": "Ta on V's site"}, "method": {"name": "HSE06 supercell at one k-point, with the atoms held where r²SCAN left them after a search in PBEsol, and corrected for its size", "program": "VASP 6.6.1, with our DFT code for the band gap and the permittivities, and pydefect 0.10.1 for the correction", "known_error": "This sort of defect wasn't checked systematically, but donors' levels deeper than 0.1 eV were 0.3 eV from measured ones on average, and anion vacancies' 0.5 eV."}, "notes": ["Charges from +4 to −2 were calculated, in a supercell of 105 atoms whose images lie 11.5 Å apart. There, at one mean-value k-point, away from Γ, VASP relaxed 20 defect structures with PBEsol, and then, with r²SCAN, the best at each charge that the defect held. A relaxation stops, often at its first step in the second functional, once it is predicted to gain under 4 meV more in the first or 8 meV in the second, and that gain is counted. One that runs out of steps may have up to 50 meV left. The size correction (after Kumagai and Oba) uses a static permittivity of 35 to 55 by axis.", "VASP then ran HSE06 on four of the defect's structures and on the perfect cell, with the atoms held. Those are the states that were stable in r²SCAN or might become so, and the hybrid hasn't tested any other charge. The valence-band top is the perfect cell's highest level, moved by r²SCAN's step from its k-point to the true top, and the gap of 4.0 eV is HSE06's by our DFT code. These values leave out spin–orbit coupling, which hardly changes the ground state's gap.", "Where Ta has a partly filled d or f shell, its levels are less sure, since its structures and spins are r²SCAN's, and a hybrid too can misplace such a shell.", "An electron that might trap itself beside it wasn't sought. Only the nearest neighbours are listed, so longer bonds may be left out.", "In such a compound of Ta and V, HSE06's gap may be too wide as well as too narrow, and the levels' depths err with it.", "The remaining notes are on the crystal's structure and ground state.", "In our tests on thirteen oxides of pentavalent V, the gap in r²SCAN was from 13% narrower than the measured one to 30% wider, and more often wider."], "caution": "Some of these results are doubtful; see the notes after them.", "values": {"host_band_gap_eV": 4.05, "stable_charges": null, "transition_levels": [{"charges": "+3/0", "above_valence_band_eV": null, "below_conduction_band_eV": null}]}, "structure": {"cell": {"a": 15.734, "c": 3.828}, "sites": [["Ta", "2a", 0, 0, 0], ["Ta", "8g", 0.1033, 0.2201, 0.9984], ["Ta", "8g", 0.1184, 0.6764, 0.997], ["V", "2c", 0, 0.5, 0.25], ["O", "2b", 0, 0, 0.5], ["O", "8g", 0.0114, 0.7211, 0.9954], ["O", "8g", 0.052, 0.1157, 0], ["O", "8g", 0.0563, 0.4275, 0.4885], ["O", "8g", 0.1128, 0.2524, 0.4975], ["O", "8g", 0.1475, 0.6585, 0.5024], ["O", "8g", 0.1767, 0.7833, 0.0066]], "relaxed_in": "r²SCAN", "starting_structure": "a calculated one from the Materials Project"}, "ground_state": {"method": "r²SCAN", "program": "our DFT code", "energy_above_hull_meV_per_atom": 0, "magnetic_order": "none"}, "notes_on_the_results": {"notes": ["The study in r²SCAN has these doubts. The closed shell at a charge of +2 came out unstable beside a stable open one, from whose structure it wasn't started. So a lower form or spin of it may have been missed, and its energy and levels aren't settled. The hybrid ran only on its structures, so a level beside a charge of +2 isn't settled here either.", "As the Fermi level rises through the gap, the defect's charge seems to go from +3 to 0. (+3/0) isn't settled, and came out 1.16 eV above the valence-band top and 2.89 eV below the conduction-band bottom. It takes more than one electron at once (negative U), and there the charge +2 lies 0.49 eV higher and +1 lies 1.00 eV higher. No negative state was found to be stable in the gap.", "Counting from the valence-band top, the study from r²SCAN's energies, in the same gap, has (+3/0) at 1.07 eV. Not all of that study's levels are settled.", "At a charge of 0, it has 4 O at 1.84 Å, where V had 4 O at 1.71 Å. At a charge of +3, with one unpaired electron and 93% of the atoms' spin on two O, it has 6 O at 1.82 to 2.14 Å, where V had 4 O at 1.71 Å, and lies 1.4 Å off the site, and one O atom has moved 1.4 Å towards the defect's site.", "At a charge of +3, HSE06 leaves a force of 1.7 eV/Å, net of any in the perfect cell, on an atom, so that state might gain up to some tenths of an eV by relaxing."]}, "run_times": {"this_property": ["Our DFT code, r²SCAN single point (35 atoms, 24 k-points): 26 s on 4 vCPUs (AMD EPYC).", "Our DFT code, HSE06 single point with band energies (35 atoms, 24 k-points, bands at 3 k-points): 5.2 min on 16 vCPUs (AMD EPYC).", "Our DFT code, r²SCAN single point with band energies (35 atoms, 40 k-points, bands at 4 k-points): 15 s on 16 vCPUs (AMD EPYC).", "Our DFT code, r²SCAN DFPT Γ-point phonons, permittivity and Born charges with their ground state (35 atoms, 24 k-points, further k-points of its own for the field's response): 2.6 min on 16 vCPUs (AMD EPYC).", "Our DFT code, r²SCAN DFPT Γ-point phonons with their ground state (35 atoms, 80 k-points): 4.8 min on 16 vCPUs (AMD EPYC).", "pydefect, finite-size charge corrections, 28 runs: 2 to 6 s each on 4 vCPUs, summing to 77 s.", "Its runs, timed or not, include those on the perfect crystal, and the semilocal search for the defect's structures."]}}